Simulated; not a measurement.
{"formula": "K2Th(BO3)2", "space_group": "R-3m", "property": "relaxed structure and formation energy", "method": {"name": "r²SCAN", "program": "our DFT code", "known_error": "On oxides and halides in our tests, it missed measured formation enthalpies by 0.07 eV per atom and volumes by 1% on average. Its competing phases and elements may have used any of our builds. Put on one zero, their energies agreed within 0.13 meV per atom in nine of ten, but about one magnetic run in fifty ended in another state."}, "notes": ["A learned potential took the relaxation's first steps, and DFT finished it. No distortion of lower symmetry was looked for, except any that an order of spins or orbitals brings, so the crystal may be unstable against one.", "The values with spin–orbit coupling rest on a further run, with no atom moved. All the others leave it out. In our tests on ThN and ThTe, the coupling raised the formation energy by 0.01 eV per atom in our DFT code, but by 0.06 and 0.03 in VASP.", "The hull is built from a list of measured and predicted phases of these elements, in the same method. Most of those were relaxed by a learned potential and then loosely by DFT, which in a few left the potential's cell as it was.", "In our tests the cohesive energies of Th to Cm missed by up to 1 eV per atom.", "The formation energy is relative to bcc K, fcc Th, α-rhombohedral B and O₂ molecules.", "Our list of phases has no other structure of this formula, so none was compared.", "Thorium has no stable isotope, so this crystal is radioactive.", "The gap in r²SCAN is typically 20 to 30% too narrow, by our tests."], "structure": {"cell": {"a": 5.514, "c": 18.418}, "sites": [["K", "6c", 0, 0, 0.2062], ["Th", "3a", 0, 0, 0], ["B", "6c", 0, 0, 0.4116], ["O", "18h", 0.1444, 0.8556, 0.5889]], "relaxed_in": "r²SCAN", "before_relaxation": {"source": "a calculated one from the Alexandria database", "space_group": "R-3m", "cell": {"a": 5.562, "c": 18.837}, "sites": [["K", "6c", 0, 0, 0.2075], ["Th", "3a", 0, 0, 0], ["B", "6c", 0, 0, 0.4094], ["O", "18h", 0.1443, 0.8557, 0.591]]}}, "values": {"formation_energy_eV_per_atom": -2.904, "energy_above_hull_meV_per_atom": 34, "cohesive_energy_eV_per_atom": 6.27, "band_gap_eV": 4.52, "gap_is_direct": true, "least_direct_gap_eV": 4.52, "density_g_per_cm3": 4.39, "volume_Å3_per_atom": 14.7, "magnetic_order": "none", "formation_energy_with_spin_orbit_eV_per_atom": -2.905, "band_gap_with_spin_orbit_eV": 4.52, "least_direct_gap_with_spin_orbit_eV": 4.52, "dimensions_of_bonding": 3, "is_polar": false, "nearest_neighbours_Å": {"B–O": 1.38, "Th–O": 2.3, "K–O": 2.91}, "neighbours": {"K": "9 O (6 at 2.91 and 3 at 2.98 Å)", "Th": "6 O at 2.30 Å [ThO₆ octahedron, angles 85 to 95°]", "B": "3 O at 1.38 Å", "O": "1 B at 1.38 Å, 1 Th at 2.30 Å and 3 K (2 at 2.91 and 1 at 2.98 Å)"}, "shortest_distances_of_other_pairs_Å": {"K–B": 3.31, "K–K": 3.5, "K–Th": 3.8}, "lowest_mixture_of_other_formulas": [{"formula": "KBO2", "space_group": "R-3c", "share_of_atoms": 0.727, "formation_energy_eV_per_atom": -2.467, "structure_is_from": "the Materials Project"}, {"formula": "ThO2", "space_group": "Fm-3m", "share_of_atoms": 0.273, "formation_energy_eV_per_atom": -4.194, "structure_is_from": "the Materials Project"}], "energy_above_that_mixture_meV_per_atom": 34}, "notes_on_the_results": {"notes": ["Through its 6 O, Th shares corners with 6 B. Through its 3 O, B shares corners with 3 Th. That count leaves out K.", "No moments survive from a start with parallel spins.", "The band gap is direct, at Γ."]}, "run_times": {"relaxation_and_ground_state": ["The learned potential PET-MAD, first guess at the structure, which DFT may not use (11 atoms): 10 s on 4 vCPUs (AMD EPYC).", "Our DFT code, r²SCAN single point, 3 runs (11 atoms): from 5 s (50 k-points) to 11 s (108 k-points, spin-polarised) on 4 vCPUs (Intel Xeon), summing to 22 s.", "Our DFT code, r²SCAN relaxation (11 atoms, 108 k-points, 6 steps): 10 s on 4 vCPUs (Intel Xeon).", "Our DFT code, r²SCAN single point with band energies, 2 runs (11 atoms, 4×4×4 k-mesh): 6 s (bands at 13 k-points) and 10 s (bands at 60 k-points) on 4 vCPUs (Intel Xeon).", "Our DFT code, r²SCAN+SOC single point with band energies (11 atoms, 50 k-points, bands at 7 k-points): 9 s on 4 vCPUs (Intel Xeon).", "Together these used 4.5 vCPU-minutes."]}}